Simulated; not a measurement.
{"formula": "LaYMgGa", "space_group": "F-43m", "property": "optical response and colour of a metal", "method": {"name": "r²SCAN", "program": "dft", "known_error": "In our tests on 21 metals, its reflectance near 633 nm missed the measured one by 4 percentage points in the median, but by 19 to 28 in copper, TiN and AuAl₂, and in an earlier test by 38 in VN."}, "notes": ["The spectrum is that of independent particles, without local fields or spin–orbit coupling. The free electrons' damping isn't calculated, but taken as 0.1 eV. The transitions between bands are smeared by 0.1 eV, and their lifetimes, which would smooth peaks and dips, are left out.", "A reflectance is a flat surface's at normal incidence, and the colour is that of its mirror reflection in daylight. They and ε are means over polarisations. The film is free-standing and has that mean ε, and the sunlight is AM1.5G. The sphere is far smaller than the wavelength, and a value for a range is a mean over photon energy. The dip is the lowest clear local minimum from 390 to 750 nm, and its place is only rough.", "r²SCAN misplaces the f levels of La, so the transitions from or to them are unreliable.", "The lowest plasmon is taken as the first energy at which ε₁ rises through zero with an ε₂ under 2, or under 5 if that zero is sharp. The strongest peak of energy loss can lie far higher. Over 8 eV ε₁ often grazes zero, so the plasmon can be many eV wide, and another zero could have counted. Its energy hasn't been tested against measurement."], "structure": {"cell": {"a": 7.52}, "sites": [["La", "4a", 0, 0, 0], ["Y", "4b", 0.5, 0.5, 0.5], ["Mg", "4c", 0.25, 0.25, 0.25], ["Ga", "4d", 0.75, 0.75, 0.75]], "relaxed_in": "r²SCAN", "starting_structure": "a calculated one from the Alexandria database"}, "values": {"unscreened_plasma_energy_of_free_electrons_eV": 2.75, "lowest_plasmon_eV": 12.16, "interband_onset_eV": null, "reflectance_percent": {"450 nm": 58, "550 nm": 60, "633 nm": 57, "650 nm": 56}, "permittivity_at_633_nm": {"ε1": 2.6, "ε2": 27}, "dip_in_reflectance": {"wavelength_nm": 420, "reflectance_percent": 56}, "interband_ε2": {"0.5 eV": 9.3, "0.75 eV": 33, "1 eV": 32, "1.25 eV": 29, "1.5 eV": 29, "2 eV": 26, "3 eV": 15, "5 eV": 4.5}, "colour_CIELAB": {"L*": 81, "a*": -3, "b*": 1, "C*": 4}, "sunlight_absorbed_by_an_opaque_piece_percent": 43, "daylight_through_a_10_nm_film_percent": 17, "absorption_of_a_small_sphere_in_water_um2_per_um3": {"400 to 700 nm": 13, "700 to 1350 nm": 4.1}, "mean_interband_ε2_from_800_to_2500_nm": 29}, "ground_state": {"method": "r²SCAN", "program": "dft", "energy_above_hull_meV_per_atom": 78, "magnetic_order": "none"}, "notes_on_the_results": {"notes": ["The mean ε₁ first rises through zero at 0.40 eV, but with an ε₂ of 16 that is too damped to count as a plasmon. The lowest zero that is sharp, or has little loss, is the plasmon at 12.16 eV.", "Up to 8 eV, the mean ε₂ of the transitions between bands has local peaks of 45 at 0.9 eV and 6.5 at 4.8 eV. It is already over 1 at 0.3 eV, the lowest energy that is looked at, so no onset is given. A clear window, in which it stays under 1 just above the plasmon, is looked for only where the plasmon lies under 5 eV.", "Between 0.5 and 5 eV, a small sphere of it in water absorbs with its most prominent peak at 4.40 eV, where its cross-section for each volume is 100 μm² per μm³ and ε is −2.9 + 4.6i. The sphere's plasmon needs ε₁ near −3.5 and a small ε₂."]}, "run_times": {"this_property": ["r²SCAN single point with independent-particle optics (4 atoms, 8×8×8 k-mesh, 71 bands, k·p interpolation between the k-points): 33 s on 4 vCPUs (Intel Xeon)."]}}